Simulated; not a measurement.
{"formula": "MgPd6As4", "space_group": "P-6m2", "property": "orbital make-up of the electronic states", "method": {"name": "r²SCAN, with Löwdin's projections of the states", "program": "our DFT code", "known_error": "In our tests on 61 crystals, our DFT code and VASP agreed within 0.05 eV on a centre and 1 point on a share nine times in ten, but another choice of orbitals often changes a share by 10 to 60% of itself, and typically moves a centre by 0.1 eV, or by 0.3 for an early metal's d and 0.7 for a metal's p."}, "notes": ["Our DFT code projects the states on free atoms' orbitals, made orthogonal by Löwdin's method, and our own script averages over energy, so counts and shares are approximate.", "A shell's centre is the mean energy of the middle 80% of its filled states, over all its element's atoms, and its marks are the means around their 10% and 90% points. Its count includes its share of the bonds, so a formally empty shell has one too.", "Energies are from the Fermi level, and states are counted down to −12 eV, or −17 for As 4s and As 4p. A shell may have gaps between its marks, so its centre is a mean and needn't be a level. Weight in a distant band can pull a mark far out, and the centre too.", "Densities of states are of both spins, and are converged to about 5%, except beside narrow peaks and in dips. Those at the Fermi level are averaged over about 0.1 eV, so beside a steep edge they take in its tail.", "The rest of the states lies in shells that aren't named, such as most elements' outer s, or in no orbital, as between the atoms. Most metals' empty p shells aren't projected on, so their neighbours' counts and shares take in part of that weight."], "structure": {"cell": {"a": 7.515, "c": 3.72}, "sites": [["Mg", "1a", 0, 0, 0], ["Pd", "3j", 0.5369, 0.4631, 0], ["Pd", "3k", 0.1925, 0.8075, 0.5], ["As", "1c", "1/3", "2/3", 0], ["As", "3k", 0.8191, 0.1809, 0.5]], "relaxed_in": "r²SCAN", "starting_structure": "a calculated one from the Alexandria database"}, "values": {"filled_shells": {"Pd 4d": {"electrons_per_atom": 9.2, "centre_eV": -3.58, "lower_mark_eV": -5.7, "upper_mark_eV": -1.8}, "As 4s": {"electrons_per_atom": 1.7, "centre_eV": -11.77, "lower_mark_eV": -13.0, "upper_mark_eV": -4.0}, "As 4p": {"electrons_per_atom": 3.6, "centre_eV": -4.46, "lower_mark_eV": -6.6, "upper_mark_eV": -0.8}}, "states_at_the_fermi_level_per_eV_per_atom": 0.43, "mean_states_per_eV_per_atom_in_ranges_from_the_fermi_level": {"−1.5 to 0 eV": 0.45, "−0.3 to 0 eV": 0.53, "0 to 0.3 eV": 0.41, "0 to 1.5 eV": 0.43}, "shares_at_the_fermi_level_percent": {"Pd 4d": 43, "As 4p": 40, "As 4s": 7, "the rest": 10}, "states_at_the_fermi_level_per_eV_per_atom_of_its_element": {"Pd 4d": 0.34, "As 4s": 0.078, "As 4p": 0.47}}, "ground_state": {"method": "r²SCAN", "program": "our DFT code", "energy_above_hull_meV_per_atom": 53, "magnetic_order": "none"}, "notes_on_the_results": {"notes": ["Within 1.5 eV of the Fermi level the density of states, per eV and atom and averaged over about 0.1 eV, is highest (0.58) at +0.35 eV. Within 1.5 eV of the Fermi level it is lowest (0.31) at −0.85 eV."]}, "run_times": {"this_property": ["Our DFT code, r²SCAN single point with density of states (11 atoms, 360 k-points, 1,800-point k-mesh for the density of states): 40 s on 16 vCPUs (AMD EPYC)."]}}